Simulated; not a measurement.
{"formula": "Co4SnSe8", "space_group": "F-43m", "property": "lattice thermal conductivity", "of": {"temperature_K": 300}, "method": {"name": "the phonons' Boltzmann equation with three-phonon, four-phonon and isotope scattering, and wave-like tunnelling between branches, on forces from r²SCAN", "program": "The DFT code, phono3py 4.13 and FourPhonon 1.3, with our own scripts for the force constants", "known_error": "In our test of r²SCAN near 300 K on 44 crystals that are bonded in three dimensions, it lay typically 13% above single crystals' measured values and 50% above polycrystals', and one in ten was off by a factor of 2."}, "notes": ["The crystal is taken as perfectly ordered, and any mixing of its elements on one kind of site, as in a solid solution, would usually lower the conductivity, and greatly if their masses differ widely.", "The conductivity is a mean over directions, for the perfect lattice as it is at 0 K, whether or not that survives to this temperature.", "The force constants were fitted to the forces in 60 randomly displaced supercells, with Born charges found by perturbation theory with r²SCAN.", "The strongest bonds set the cubic forces' share, which says little of a loosely held atom.", "The carriers' medians are weighted by the heat that each mode carries, and that of the free path needn't be the product of the other two. These medians follow whichever modes still carry the heat, so more scattering can raise them.", "Branches are counted from the lowest at each wavevector.", "The phonons' mesh has 729 wavevectors, and a listed mode's share of the heat is that of all its equivalent wavevectors together. The modes nearest Γ also stand for the longer waves that the mesh misses, so their shares, and those of the lowest frequencies, depend on the mesh.", "Tunnelling between branches is in the conductivity, and is left out of the shares of the heat and of the medians.", "An element's sites are numbered in the order in which the structure lists them.", "Wavevectors q are in the reciprocal axes of the conventional cell.", "The values leave out spin–orbit coupling.", "The remaining notes are on the crystal's structure and ground state.", "With spin–orbit coupling a gap in r²SCAN is usually too narrow, so it needn't be nearer the real one than the gap without."], "values": {"conductivity_W_per_m_K": 7.3, "isotopically_pure_conductivity_W_per_m_K": 7.4, "conductivity_in_100_nm_grains_W_per_m_K": 3.7, "frequency_below_which_heat_is_carried_in_100_nm_grains_cm-1": {"50%": 52, "90%": 109}, "percent_of_heat_by_the_lowest_three_branches_in_100_nm_grains": 81, "lattice_thermal_diffusivity_mm2_per_s": 4.0, "isochoric_heat_capacity_MJ_per_m3_K": 1.84, "heat_carriers": {"median_free_path_nm": 83, "median_speed_km_per_s": 2.3, "median_lifetime_ps": 34, "percent_of_heat_capacity_that_carries_half_the_heat": 1.1}, "frequency_below_which_heat_is_carried_cm-1": {"50%": 45, "90%": 78}, "percent_of_heat_by_frequency_cm-1": {"0 to 20": 12, "20 to 40": 29, "40 to 60": 35, "60 to 80": 14, "80 to 100": 3, "100 to 120": 4, "over 120": 3}, "percent_of_heat_by_branch": {"1": 28, "2": 35, "3": 27, "4": 1, "5": 1, "6": 1, "7 to 39": 6}, "modes_that_carry_the_most_heat": [{"branch": 3, "at": "q = (1/9, 1/9, 1/9)", "equivalent_wavevectors": 8, "frequency_cm-1": 28, "speed_km_per_s": 4.4, "lifetime_ps": 84, "percent_of_heat": 6.8}, {"branch": 3, "at": "q = (1/3, 1/9, 1/9)", "equivalent_wavevectors": 24, "frequency_cm-1": 49, "speed_km_per_s": 3.8, "lifetime_ps": 42, "percent_of_heat": 5.3}, {"branch": 1, "at": "q = (1/3, 1/9, 1/9)", "equivalent_wavevectors": 24, "frequency_cm-1": 27, "speed_km_per_s": 2.5, "lifetime_ps": 66, "percent_of_heat": 3.8}, {"branch": 1, "at": "q = (1/9, 1/9, 1/9)", "equivalent_wavevectors": 8, "frequency_cm-1": 13, "speed_km_per_s": 2.1, "lifetime_ps": 180, "percent_of_heat": 3.3}, {"branch": 2, "at": "q = (1/9, 1/9, 1/9)", "equivalent_wavevectors": 8, "frequency_cm-1": 13, "speed_km_per_s": 2.1, "lifetime_ps": 180, "percent_of_heat": 3.3}, {"branch": 3, "at": "q = (2/9, 0, 0)", "equivalent_wavevectors": 6, "frequency_cm-1": 28, "speed_km_per_s": 3.8, "lifetime_ps": 74, "percent_of_heat": 3.2}, {"branch": 2, "at": "q = (1/3, 1/9, 1/9)", "equivalent_wavevectors": 24, "frequency_cm-1": 29, "speed_km_per_s": 2.3, "lifetime_ps": 63, "percent_of_heat": 3.0}, {"branch": 2, "at": "q = (2/9, 2/9, 0)", "equivalent_wavevectors": 12, "frequency_cm-1": 27, "speed_km_per_s": 2.6, "lifetime_ps": 88, "percent_of_heat": 2.9}], "heat_capacity_weighted_anharmonic_linewidth_percent_of_frequency": 0.82, "cubic_forces_at_classical_thermal_displacements_percent_of_harmonic": 16, "four_phonon_percent_of_heat_carrying_phonons_scattering": 3, "tunnelling_percent_of_conductivity": 2}, "structure": {"cell": {"a": 10.283}, "sites": [["Co", "16e", 0.3809, 0.3809, 0.3809], ["Sn", "4a", 0, 0, 0], ["Se", "16e", 0.1432, 0.1432, 0.1432], ["Se", "16e", 0.6081, 0.6081, 0.6081]], "relaxed_in": "r²SCAN", "starting_structure": "a calculated one from the Alexandria database"}, "ground_state": {"method": "r²SCAN", "program": "dft", "energy_above_hull_meV_per_atom": 32, "magnetic_order": "none"}, "notes_on_the_results": {"notes": ["The conductivity would be 3% higher without four-phonon scattering, and unchanged in the relaxation-time approximation.", "Our own correction for the longest sound waves, which phono3py's mesh samples poorly, gives 11% of the conductivity.", "The grains' walls are taken to scatter every phonon. The conductivity in grains includes 0.11 W/(m K) of tunnelling, which was calculated again with the walls' scattering added to the modes' widths.", "By the fitted force constants, the lowest optical mode at Γ is 94 cm⁻¹, with 50% of its kinetic energy on Sn and 43% on Se (25% on Se1 and 18% on Se2); and the lowest mode of the waves that double the cell, at L, is 45 cm⁻¹, moving the atoms mostly across the wavevector, with 65% of its kinetic energy on Se (33% on Se1 and 32% on Se2), 23% on Co and 12% on Sn. A mode can be low because its atoms are heavy, so these shares needn't show which atom is held most loosely.", "A separate calculation of its harmonic spectrum, by frozen waves, found no imaginary mode at its own wavevectors.", "The remaining notes are on the crystal's structure and ground state.", "At its size, the gap in r²SCAN is typically 20 to 40% too narrow, by our tests, and can be under half the real one."]}, "run_times": {"this_property": ["Drawing of randomly displaced supercells: 1 s on 4 vCPUs (AMD EPYC).", "r²SCAN single point, 64 runs: from 8 s (39 atoms, 9 k-points) to 65 s (65 atoms, 9 k-points) on 16 vCPUs, summing to 25 min.", "r²SCAN DFPT permittivity and Born charges with their ground state (13 atoms, 5×5×5 k-mesh, 7×7×7 k-mesh for the density and further k-points of its own for the field's response): 38 s on 16 vCPUs (AMD EPYC).", "phono3py and FourPhonon, phonon Boltzmann transport with three-phonon scattering and randomly sampled four-phonon processes, after a fit of force constants to given forces (13 atoms, 729 three-phonon q-points): 74 s on 16 vCPUs (AMD EPYC).", "Together these used 7.2 vCPU-hours."]}}